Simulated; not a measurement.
{"formula": "La2CuP2O", "space_group": "C2/m", "property": "relaxed structure and formation energy", "method": {"name": "r²SCAN", "program": "dft", "known_error": "On compounds other than oxides and halides in our tests, it missed measured formation enthalpies by 0.06 eV per atom and volumes by 1.6% on average. Its competing phases and elements may have used any of our builds. Put on one zero, their energies agreed within 0.13 meV per atom in nine of ten, but about one magnetic run in fifty ended in another state."}, "notes": ["A learned potential took the relaxation's first steps, and DFT finished it. No distortion of lower symmetry was looked for, except any that an order of spins or orbitals brings, so the crystal may be unstable against one.", "The hull is built from a list of measured and predicted phases of these elements, in the same method. Most of those were relaxed by a learned potential and then loosely by DFT, which in a few left the potential's cell as it was.", "In our tests the cohesive energies of 22 transition metals missed by 0.4 eV per atom on average, and a compound carries its elements' errors in proportion.", "A label such as La1 counts that element's sites, in the structure's order.", "The formation energy is relative to double hcp La, fcc Cu, black P (measured enthalpies usually start from red P or else from white P, which lies higher) and O₂ molecules.", "Our list of phases has no other structure of this formula, so none was compared.", "r²SCAN binds monovalent Cu in oxides too weakly against divalent Cu and the metal, by about 0.1 eV for each Cu atom in our test against measurement. So it makes Cu₂O unstable against CuO and Cu, though the real one is stable.", "r²SCAN puts Cu's and Ag's filled d levels too high, so such a compound's gap is typically 0.6 to 1.1 eV too narrow, and can close."], "caution": "Some of these results are doubtful; see the notes after them.", "values": {"formation_energy_eV_per_atom": -1.944, "energy_above_hull_meV_per_atom": 0, "cohesive_energy_eV_per_atom": 5.51, "band_gap_eV": 0.07, "gap_is_direct": false, "least_direct_gap_eV": 0.19, "density_g_per_cm3": 5.75, "volume_Å3_per_atom": 20.17, "magnetic_order": "none", "dimensions_of_bonding": 3, "is_polar": false, "nearest_neighbours_Å": {"P–P": 2.22, "Cu–P": 2.31, "La–O": 2.37}, "neighbours": {"La1": "3 O (2 at 2.37 and 1 at 2.44 Å), 4 P (1 at 3.09, 1 at 3.18 and 2 at 3.25 Å) and 2 Cu at 3.35 Å [1 more P at 4.00 Å]", "La2": "1 O at 2.43 Å, 7 P at 3.04 to 3.22 Å and 3 Cu (1 at 3.08 and 2 at 3.22 Å)", "Cu": "3 P (2 at 2.31 and 1 at 2.33 Å) and 5 La (1 at 3.08, 2 at 3.22 and 2 at 3.35 Å) [CuP₃ trigonal plane]", "P1": "2 Cu at 2.31 Å (128° apart) and 5 La at 3.04 to 3.18 Å", "P2": "1 P at 2.22 Å, 1 Cu at 2.33 Å (P–P–Cu 119°) and 6 La (2 at 3.06, 2 at 3.22 and 2 at 3.25 Å)", "O": "4 La (2 at 2.37, 1 at 2.43 and 1 at 2.44 Å)"}, "shortest_distances_of_other_pairs_Å": {"La–La": 3.76}, "lowest_mixture_of_other_formulas": [{"formula": "La3Cu4P4O2", "space_group": "I4/mmm", "share_of_atoms": 0.433, "formation_energy_eV_per_atom": -1.57, "structure_is_from": "the Materials Project"}, {"formula": "LaP", "space_group": "Fm-3m", "share_of_atoms": 0.317, "formation_energy_eV_per_atom": -1.823, "structure_is_from": "the Materials Project"}, {"formula": "La2CuPO2", "space_group": "P6_3/mmc", "share_of_atoms": 0.2, "formation_energy_eV_per_atom": -2.566, "structure_is_from": "our own calculations"}, {"formula": "LaPO4", "space_group": "P2_1/c", "share_of_atoms": 0.05, "formation_energy_eV_per_atom": -3.298, "structure_is_from": "the Materials Project"}], "energy_above_that_mixture_meV_per_atom": -9}, "structure": {"cell": {"a": 15.122, "b": 4.153, "c": 10.043, "beta": 129.88}, "sites": [["La", "4i", 0.1287, 0, 0.4516], ["La", "4i", 0.173, 0, 0.1131], ["Cu", "4i", 0.4056, 0, 0.1897], ["P", "4i", 0.1437, 0, 0.7737], ["P", "4i", 0.4651, 0, 0.8632], ["O", "4i", 0.2776, 0, 0.424]], "relaxed_in": "r²SCAN", "before_relaxation": {"source": "a guess, made by putting other elements into another crystal's structure, and relaxing or resizing it with learned potentials", "space_group": "C2/m", "cell": {"a": 15.151, "b": 4.153, "c": 10.05, "beta": 130.18}, "sites": [["La", "4i", 0.129, 0, 0.4527], ["La", "4i", 0.174, 0, 0.1128], ["Cu", "4i", 0.4039, 0, 0.1855], ["P", "4i", 0.1442, 0, 0.7747], ["P", "4i", 0.4649, 0, 0.8623], ["O", "4i", 0.2763, 0, 0.4236]]}}, "notes_on_the_results": {"notes": ["With a gap as narrow as this crystal's, r²SCAN can put the wrong valley lowest, as it does in Ge.", "Through its 4 P and 3 O, La1 shares faces with 2 La, edges with 7 La and 2 Cu, and corners with 7 La and 2 Cu. Through its 7 P and 1 O, La2 shares faces with 5 La, edges with 6 La and 3 Cu, and corners with 7 La and 4 Cu. Through its 3 P, Cu shares edges with 5 La, and corners with 6 La and 2 Cu (Cu–P–Cu 128°).", "The relaxed crystal is itself among the listed phases, one built by analogy with a form of La₂AuP₂O.", "No moments survive from a start with parallel spins.", "The band gap is indirect, from a point near k = (0.19, 0, 0.1) to a point near k = (0.32, 0, −0.4). At their nearest, the two edges' k-points lie 0.22 Å⁻¹ apart. The least direct gap lies at a point near k = (0.28, 0, −0.38). Here k is in the reciprocal axes of the conventional cell."]}, "run_times": {"relaxation_and_ground_state": ["The learned potential PET-MAD, first guess at the structure, which DFT may not use (12 atoms): 12 s on 4 vCPUs (AMD EPYC).", "r²SCAN single point, 5 runs (12 atoms): from 8 s (60 k-points, light settings) to 25 s (192 k-points) on 4 vCPUs (AMD EPYC), summing to 89 s.", "r²SCAN relaxation (12 atoms, 81 k-points, 6 steps): 13 s on 16 vCPUs (AMD EPYC).", "r²SCAN single point with band energies (12 atoms, 96 k-points, bands at 169 k-points): 13 s on 16 vCPUs (AMD EPYC).", "r²SCAN single point with band energies, 3 runs (12 atoms, 96 k-points): from 16 s (bands at 10 k-points) to 23 s (bands at 35 k-points) on 4 vCPUs (AMD EPYC), summing to 61 s.", "Together these used 18 vCPU-minutes."]}}